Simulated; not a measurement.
{"formula": "YRh2Ge2", "space_group": "P4/nmm", "property": "relaxed structure and formation energy", "method": {"name": "r²SCAN", "program": "dft", "known_error": "On alloys and other crystals with few anions or none in our tests, it missed measured formation enthalpies by 0.05 eV per atom and volumes by 1.5% on average. Its competing phases and elements may have used any of our builds. Put on one zero, their energies agreed within 0.13 meV per atom in nine of ten, but about one magnetic run in fifty ended in another state."}, "notes": ["A learned potential took the relaxation's first steps, and DFT finished it. No distortion of lower symmetry was looked for, except any that an order of spins or orbitals brings, so the crystal may be unstable against one.", "The hull is built from a list of measured and predicted phases of these elements, in the same method. Most of those were relaxed by a learned potential and then loosely by DFT, which in a few left the potential's cell as it was.", "In our tests the cohesive energies of 22 transition metals missed by 0.4 eV per atom on average, and a compound carries its elements' errors in proportion.", "The states at the Fermi level are averaged over about 0.1 eV.", "A label such as Rh1 counts that element's sites, in the structure's order.", "The formation energy is relative to hcp Y (ferromagnetic in r²SCAN, unlike the real metal; the moments lower that metal by about 40 meV per Y atom), fcc Rh and diamond Ge."], "structure": {"origin_choice": 2, "cell": {"a": 4.19, "c": 9.983}, "sites": [["Y", "2c", 0.25, 0.25, 0.2556], ["Rh", "2a", 0.75, 0.25, 0], ["Rh", "2c", 0.25, 0.25, 0.6285], ["Ge", "2b", 0.75, 0.25, 0.5], ["Ge", "2c", 0.25, 0.25, 0.8693]], "relaxed_in": "r²SCAN", "before_relaxation": {"source": "a calculated one from the Alexandria database", "space_group": "P4/nmm", "origin_choice": 2, "cell": {"a": 4.223, "c": 10.05}, "sites": [["Y", "2c", 0.25, 0.25, 0.2557], ["Rh", "2a", 0.75, 0.25, 0], ["Rh", "2c", 0.25, 0.25, 0.6287], ["Ge", "2b", 0.75, 0.25, 0.5], ["Ge", "2c", 0.25, 0.25, 0.8691]]}}, "values": {"formation_energy_eV_per_atom": -0.915, "energy_above_hull_meV_per_atom": 40, "cohesive_energy_eV_per_atom": 5.47, "band_gap_eV": 0.0, "states_at_fermi_level_per_eV_per_atom": 0.53, "unenhanced_sommerfeld_coefficient_mJ_per_K2_per_mol_of_atoms": 1.25, "density_g_per_cm3": 8.34, "volume_Å3_per_atom": 17.52, "magnetic_order": "none", "dimensions_of_bonding": 3, "is_polar": false, "nearest_neighbours_Å": {"Rh–Ge": 2.4, "Y–Rh": 3.18}, "neighbours": {"Y": "8 Rh (4 at 3.18 and 4 at 3.30 Å) and 8 Ge (4 at 3.21 and 4 at 3.22 Å) [1 more Ge at 3.86 Å]", "Rh1": "4 Ge at 2.47 Å, 4 Rh at 2.96 Å and 4 Y at 3.30 Å", "Rh2": "5 Ge (1 at 2.40 and 4 at 2.46 Å) and 4 Y at 3.18 Å", "Ge1": "4 Rh at 2.46 Å, 4 Ge at 2.96 Å and 4 Y at 3.22 Å", "Ge2": "5 Rh (1 at 2.40 and 4 at 2.47 Å) and 4 Y at 3.21 Å [1 more Y at 3.86 Å]"}, "lowest_mixture_of_other_formulas": [{"formula": "Y4Rh7Ge6", "space_group": "Im-3m", "share_of_atoms": 0.68, "formation_energy_eV_per_atom": -1.001, "structure_is_by_analogy": true}, {"formula": "Y2Rh3Ge5", "space_group": "C2/c", "share_of_atoms": 0.2, "formation_energy_eV_per_atom": -0.836, "structure_is_from": "the Materials Project"}, {"formula": "RhGe", "space_group": "Pnma", "share_of_atoms": 0.12, "formation_energy_eV_per_atom": -0.558, "structure_is_from": "the Materials Project"}], "energy_above_that_mixture_meV_per_atom": 0}, "measured": ["Measured on YGe2Rh2 (I4/mmm): volume 17.18 Å³/atom (diffraction)."], "notes_on_the_results": {"notes": ["The crystal lies 40 meV per atom above another structure of this formula, a measured one (COD 1538025) in space group I4/mmm. That structure has a formation energy of −0.955 eV per atom and 17.4 Å³ per atom, and is listed with 5 atoms in its primitive cell. On its own mesh of k-points, that structure's gap is zero in r²SCAN.", "No lower state came from starting with parallel or opposed spins."]}, "run_times": {"relaxation_and_ground_state": ["The learned potential PET-MAD, first guess at the structure, which DFT may not use (10 atoms): 13 s on 4 vCPUs (Intel Xeon).", "r²SCAN single point, 10 runs: from 8 s (10 atoms, 196 k-points, light settings) to 32 s (10 atoms, 196 k-points, spin-polarised, light settings) on 4 vCPUs (Intel Xeon), summing to 2.6 min.", "r²SCAN single point, 2 runs (20 atoms, 128 k-points, spin-polarised, light settings): 16 to 19 s each on 16 vCPUs (AMD EPYC).", "r²SCAN relaxation, 2 runs (10 atoms, 5 steps): 8 s (486 k-points) and 9 s (256 k-points) on 16 vCPUs (AMD EPYC).", "r²SCAN single point with band energies (10 atoms, 256 k-points, bands at 126 k-points): 10 s on 16 vCPUs (Intel Xeon).", "Together these used 28 vCPU-minutes."]}}